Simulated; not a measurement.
{"formula": "Ga3AlN4", "space_group": "P-43m", "property": "point defect", "of": {"defect": "C on N's site"}, "method": {"name": "r²SCAN supercell at one k-point, searched from several starting structures in PBEsol, corrected for its size, and set against HSE06's band edges", "program": "VASP 6.6.1, with our DFT code for the band edges and the permittivity, and pydefect 0.10.1 for the correction", "known_error": "Twenty-four acceptors' levels were 0.26 eV from measured ones on average, and mostly too deep; formation energies were 0.5 eV off for Schottky and Frenkel pairs, nearly all in halides, and a like calculation of neutral oxygen vacancies was 0.8 eV off."}, "notes": ["Charges from +1 to −1 were calculated, in a supercell of 72 atoms whose images lie 10.0 Å apart. There, at one mean-value k-point, away from Γ, VASP relaxed seven defect structures with PBEsol, and then, with r²SCAN, the best at each charge that the defect held. A relaxation stops, often at its first step in the second functional, once it is predicted to gain under 4 meV more in the first or 8 meV in the second, and that gain is counted. One that runs out of steps may have up to 50 meV left. The size correction (after Kumagai and Oba) uses a static permittivity of 9.4.", "N₂ is taken as no richer than at 1000 K and 1 bar, and all else is at 0 K.", "Each charge's spin was chosen in PBEsol, at a k-point that splits degenerate levels, so a higher one may be the true one. Only the nearest neighbours are listed, so longer bonds may be left out. HSE06 often makes so wide a gap too narrow, by a few tenths of an eV or, in the widest, by over 2 eV, so levels may lie further from one edge or both than is given, and one just inside the true gap may be missed. The edges' error also passes into the formation energies of charged states, and of those with a shallow or localised carrier.", "The remaining notes are on the crystal's structure and ground state.", "The gap in r²SCAN is typically 20 to 30% too narrow, by our tests."], "caution": "Some of these results are doubtful; see the notes after them.", "values": {"host_band_gap_eV": 3.63, "stable_charges": [1, 0, -1], "further_charges_may_be_stable": true, "transition_levels": [{"charges": "+1/0", "above_valence_band_eV": null, "below_conduction_band_eV": null}, {"charges": "0/-1", "above_valence_band_eV": 1.27, "below_conduction_band_eV": 2.36}], "formation_energy_with_fermi_level_at_valence_band_top_eV": {"+1": null, "0": 2.87, "-1": 4.14}, "formation_energy_with_fermi_level_in_mid_gap_eV": 2.33, "growth_for_these_energies": {"favours_the_defect": "most", "chemical_potentials_from_elements_at_0_K_eV": {"C": 0.0, "N": -1.31}, "in_equilibrium_with": ["the phases into which the crystal would decompose, in its place", "elemental C", "elemental Ga", "solid AlN from the Materials Project"]}, "unpaired_electrons": {"+1": 2, "0": 1, "-1": 0}, "capture_of_a_carrier": {"charge_before": 0, "captures": "electron", "zero_phonon_line_eV": 2.36, "relaxation_energy_eV": 0.51, "mean_phonon_energy_meV": 71, "huang_rhys_factor": 7.2, "classical_barrier_to_nonradiative_capture_eV": 1.66, "emission_peak_if_radiative_eV": 1.84, "emission_width_at_300_K_eV": 0.48}}, "structure": {"cell": {"a": 4.466}, "sites": [["Ga", "3c", 0, 0.5, 0.5], ["Al", "1a", 0, 0, 0], ["N", "4e", 0.2447, 0.2447, 0.2447]], "relaxed_in": "r²SCAN", "starting_structure": "a calculated one from the Open Quantum Materials Database"}, "ground_state": {"method": "r²SCAN", "program": "our DFT code", "energy_above_hull_meV_per_atom": 12, "magnetic_order": "none"}, "notes_on_the_results": {"notes": ["Aligned by the mean electrostatic potential, HSE06's valence-band top lies 0.59 eV below r²SCAN's, and its conduction-band bottom 0.24 eV above r²SCAN's, whose gap is 2.80 eV with the supercell's settings. Unless it is said below, a deep level stays put while those edges move, so its depth changes by that edge's shift.", "It isn't clear whether one of its orbitals shifts with a band edge from r²SCAN to HSE06, which leaves its donor level (between 3.01 and 3.59 eV below the conduction-band bottom) unsettled.", "At a charge of −1, it has 1 Al at 1.91 Å and 3 Ga at 1.92 Å, where N had 1 Al at 1.89 Å and 3 Ga at 1.95 Å. At a charge of 0, with one unpaired electron and 41% of the atoms' spin on one C, it has 3 Ga at 1.94 to 1.98 Å and 1 Al at 2.01 Å, where N had 1 Al at 1.89 Å and 3 Ga at 1.95 Å. At a charge of +1, with two unpaired electrons and 31% of the atoms' spin on one C, it has 3 Ga at 1.97 to 2.02 Å and 1 Al at 2.02 Å, where N had 1 Al at 1.89 Å and 3 Ga at 1.95 Å.", "These energies put the crystal 12 meV per atom above its competing phases of other formulas, which is within the functional's error, so it is taken as level with them, which narrows the chemical potentials' range or fixes them.", "At a charge of 0 the defect can capture an electron from the conduction-band bottom, which frees 2.36 eV. The atoms then move, by 1.2 amu^½ Å in mass-weighted distance, and give 0.51 eV to phonons, so the emission peaks at 1.84 eV. Of that relaxation, 0.19 eV is the correction for the cell's size, mostly for the ions' polarisation beyond it. The motion and its forces are only those within the cell. By the forces that set off that motion, the phonons' mean energy is 71 meV, and so the Huang–Rhys factor is 7.2. That makes the band 0.45 eV wide at half its height in the cold, and 0.48 eV at 300 K. The two states' parabolas cross 1.7 eV up, which is the classical barrier to capture without light. Any error in HSE06's gap passes into these energies. Stiff modes rule the phonons' mean energy, so the Huang–Rhys factor is a lower bound. In our tests in GaN, this method's emission peaks were 0.15 to 0.9 eV too low.", "These numbers aren't settled, and are only for information. With the Fermi level at the valence-band top, the formation energy came out at 2.25 eV at a charge of +1. Counted from the valence-band top, the runs put the level (+1/0) at 0.62 eV.", "The remaining notes are on the crystal's structure and ground state.", "Another structure of this formula, one from the Materials Project in space group Pm, lies 8 meV per atom below the crystal."]}, "run_times": {"this_property": ["Our DFT code, r²SCAN single point (8 atoms, 5×5×5 k-mesh): 5 s on 4 vCPUs (AMD EPYC).", "Our DFT code, HSE06 single point (8 atoms, 5×5×5 k-mesh): 6 s on 16 vCPUs (AMD EPYC).", "Our DFT code, r²SCAN single point with band energies (8 atoms, 256 k-points, bands at 4 k-points): 6 s on 4 vCPUs (AMD EPYC).", "Our DFT code, r²SCAN DFPT Γ-point phonons, permittivity and Born charges with their ground state (8 atoms, 256 k-points, further k-points of its own for the field's response): 11 s on 16 vCPUs (AMD EPYC).", "pydefect, finite-size charge corrections, 13 runs: 2 to 3 s each on 4 vCPUs (AMD EPYC), summing to 30 s.", "Its runs, timed or not, include those on the perfect crystal, and any on an element, but not those behind its hull of competing phases."]}}